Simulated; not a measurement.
{"property": "capture of carriers at a defect's level", "host": "monoclinic HfO₂", "formula": "HfO2", "space_group": "P2_1/c", "defect": "In on a site of Hf next to Ti on a site of Hf", "symbol": "In_Hf–Ti_Hf", "level": "(-1/-2)", "series": ["Capture at the levels of In_Hf–Ti_Hf in monoclinic HfO₂", "Capture at the (-1/-2) level of In_Hf in monoclinic HfO₂, alone and with a neighbouring defect", "Capture at the (-1/-2) level of Ti_Hf in monoclinic HfO₂, alone and with a neighbouring defect"], "method": "Every value is calculated by DFT, and not measured, in our plane-wave PAW DFT code. Each is under its method's name: the screened hybrid HSE06; DD-r²SCAN, which is r²SCAN with a share of 1/ε∞ = 0.22 of unscreened exact exchange; the middle-range hybrid HISS; or plain r²SCAN, whose gap is too narrow. The cell has 144 sites, on r²SCAN's lattice, with one mean-value k-point and smooth cutoffs centred on 510 eV (HSE06 and HISS) and 540 eV (DD-r²SCAN and r²SCAN). Each charge's start came from a search of many sites, shapes and spins in r²SCAN and HSE06, on an earlier build. HSE06 relaxed those starts. To find two states that a downhill path joins, one charge's structure is then given the other charge and relaxed. Each method relaxed both states at those spins, and followed each along the line through the minima, with closed shells kept unpolarised. Lower electronic states were searched for at both minima's structures, and not at the other points. The points take a looser SCF tolerance than the default, which moved a test's energy by under 0.2 meV. Where the carrier leaves its orbital on the defect, the difference of the two curves is extended as a straight line. Levels have Kumagai and Oba's correction (Phys. Rev. B 89, 195205), and count from that method's own band edges. The ions beyond the cell are added, as a second vibration that a point charge displaces, to the relaxation energies, Huang–Rhys factors, light, barriers and cross-sections. Cross-sections follow Alkauskas, Yan and Van de Walle (Phys. Rev. B 90, 075202), on each method's anharmonic curves. All take HSE06's electron–phonon coupling with the bands within 26 meV of the edge, uncorrected for the cell's charge, and a point charge's Sommerfeld factor at HSE06's harmonic mean mass. That analysis is by our own code. There is no spin–orbit coupling, dispersion term, vibrational entropy or narrowing of the gap by vibrations.", "lab_check": {"result": "This kind missed most of the marks that were set before it was compared with measurements. Only its levels passed. The figures are HSE06's, mostly for Si, Ge and GaN, and no gate oxide or silicon nitride was checked.", "levels": "Passed in HSE06 and DD-r²SCAN, and missed in the other two. 55 of 57 were found, and missed by 0.13 eV on average (10% of the gap), and by up to 0.67. DD-r²SCAN's missed by 0.13, HISS's by 0.18 and r²SCAN's by 0.28. Differences within a host missed by 0.14 eV, which is 90% of their mean size, though those over 0.2 eV had the right sign in 93% of pairs. The only three in oxides (Ga₂O₃ and ZnO) were all about 0.4 eV too shallow (34 to 71% of their depth). HSE06's gaps of GaN and AlN are 8% too narrow, and the other hybrids' 5 to 16% too wide. Oxides' gaps may be further off.", "relaxation_energies": "Missed. 20 were too large by 0.17 eV on average (53% of the measured mean), as an offset and not a factor, and the other hybrids' were larger still. In GaN about 0.07 eV of that comes from how the measured ones are defined. Changes within a host were good to 28%, and those over 0.1 eV had the right sign in 96% of pairs. Ten phonon energies were 37% too low, largely as they leave out the ions beyond the cell.", "light": "Missed. All 16 energies were too low, by 0.45 eV on average (17%; DD-r²SCAN's missed by 12% and HISS's by 11%) and by up to 1.3 in ZnO, though changes over 0.2 eV within a host all had the right sign. Ten widths in GaN were within 11% on average, but their order was unreliable.", "cross_sections": "Missed badly. 30 of 44 got a value. The 16 that release under three times their relaxation energy were off by a median factor of 10, and by up to 10⁵. The other 14 were off by a median factor of about 6,000, and by up to 10¹⁰ or more, nearly all too low, as were all 7 at attractive centres.", "barriers": "Missed. The cross-sections' own had a value for only 11, which missed by 0.02 eV on average, or as much as their size. Of the 16 classical barriers on the curves, 8 were under 0.1 eV, and the rest were 0.12 to 2.3 eV. So a high barrier or a small cross-section here doesn't show that the real capture is slow."}, "known_error": "A random sample, of 69 levels of 25 defects, was repeated in HSE06 in a cell about twice as large, at one k-point. In gaps over 2 eV the levels moved by 0.3% of the gap on average, the relaxation energies by 1.5% of their mean and the barriers by 5% of theirs. In narrower gaps those were 1.3%, 7% and 27%, the last mostly in a few cases. Cross-sections typically moved under twofold, but at worst by over 10⁵ (in Ge). By the later, fuller set of those repeats, about one in nine distances between the minima, and one in seven Huang–Rhys factors, moved by 10% or more. Searching 26 crossings in all coordinates changed their barriers by about 20% of their mean, and lowered 5 by over 0.1 eV. In a small cell, VASP's HSE06 repeated 172 sums of the two relaxation energies to 0.3% of their mean in the wider gaps, and to 0.5% in the narrower. In one more it ended in another electronic state, and was 55% higher. A barrier that rests on an extended curve is rough. Searching 61 defects again, with three times the random moves, found a lower state at 7 of their 183 stable charges (4%).", "definitions": "Q is the mass-weighted distance along the straight line from the higher charge's minimum (x = 0) to the lower's (x = 1). A charge's relaxation energy is its energy at the other's structure above its own minimum. Its phonon energy is from the cell's curvature along Q about that minimum, and its Huang–Rhys factor counts the phonons in its relaxation. A barrier on the curves is the least classical energy at which the two states meet, with the carrier at its band's edge. Tunnelling or a crossing off the line can make a real activation energy far lower, and a repulsive centre's field adds to it. Marcus's is (released − λ)²/4λ, for the mean relaxation energy λ, where the two are within twofold. A capture is inverted if it releases more than the final charge's relaxation energy. Light's energies are vertical ones, between the level and that band's edge. They're given where they lie in the gap and both charges keep the carrier on the defect, and don't show that it glows. A width is at half height, for a Gaussian. It takes one vibration along the line for all those in the cell, and so is narrower than they would give wherever soft and stiff ones both take part. A cross-section is for direct capture by many phonons alone, into one final structure, and is the coefficient over √(3kT/m), with the density-of-states mass. It leaves out capture through excited or hydrogen-like states, other vibrations, Auger capture and light, so a real one can be far larger. The carrier is taken to be in its band, though many oxides trap holes by themselves. A host's atom between the sites, with an empty site beside it, has sometimes just swung aside by about 1 Å, with its bonds whole. A small v is a vacancy.", "notes_with_values_in_HSE06_unless_they_name_another_method": ["In this host HSE06 traps a hole with no defect, about 0.11 eV from its band's edge. So a defect binds one only by as much as its level is deeper than that.", "Some of these results are doubtful; see the notes after them."], "band_gap_eV": {"HSE06": 5.72, "DD-r²SCAN": 6.58, "HISS": 6.58, "r²SCAN": 4.59}, "level_above_valence_band_eV": {"HSE06": 4.06, "DD-r²SCAN": 4.38, "HISS": 4.26, "r²SCAN": 3.62}, "distance_between_the_minima_u½Å": {"HSE06": 1.51, "DD-r²SCAN": 1.54, "HISS": 1.58, "r²SCAN": 1.4}, "longest_move_of_an_atom_Å": {"HSE06": 0.12, "DD-r²SCAN": 0.13, "HISS": 0.13, "r²SCAN": 0.12}, "part_of_each_relaxation_energy_from_ions_beyond_the_cell_eV": 0.28, "states": [{"charge": -1, "net_spin_μB": 0, "structure_in_HSE06": "One In lies on a 7-fold site of Hf, with 7 O at 2.10 to 2.41 Å. One Ti lies on a 7-fold site of Hf, with 7 O at 1.80 to 2.41 Å. Those two atoms are 3.76 Å apart.", "relaxation_energy_eV": {"HSE06": 1.01, "DD-r²SCAN": 1.05, "HISS": 1.12, "r²SCAN": 0.89}, "phonon_energy_meV": {"HSE06": 54, "DD-r²SCAN": 54, "HISS": 56, "r²SCAN": 53}, "Huang_Rhys_factor": {"HSE06": 17.0, "DD-r²SCAN": 18.0, "HISS": 18.0, "r²SCAN": 15.0}}, {"charge": -2, "net_spin_μB": 1, "structure_in_HSE06": "One In lies on a 7-fold site of Hf, with 7 O at 2.10 to 2.43 Å. One Ti lies on a 7-fold site of Hf, with 7 O at 1.94 to 2.39 Å. Those two atoms are 3.79 Å apart.", "relaxation_energy_eV": {"HSE06": 1.05, "DD-r²SCAN": 1.1, "HISS": 1.18, "r²SCAN": 0.87}, "phonon_energy_meV": {"HSE06": 52, "DD-r²SCAN": 52, "HISS": 53, "r²SCAN": 51}, "Huang_Rhys_factor": {"HSE06": 18.0, "DD-r²SCAN": 19.0, "HISS": 20.0, "r²SCAN": 15.0}}], "electron_capture": {"reaction": "In_Hf–Ti_Hf(-1) + e⁻ → In_Hf–Ti_Hf(-2)", "centre": "repulsive", "energy_released_eV": {"HSE06": 1.66, "DD-r²SCAN": 2.2, "HISS": 2.32, "r²SCAN": 0.97}, "barrier_rests_on_an_extended_curve_in": "DD-r²SCAN and r²SCAN", "barrier_on_the_curves_eV": {"HSE06": 0.09, "r²SCAN": 0.0}, "Marcus's_barrier_eV": {"HSE06": 0.1, "DD-r²SCAN": 0.29, "HISS": 0.3, "r²SCAN": 0.0}, "emitted_light_eV": {"HSE06": 0.61, "DD-r²SCAN": 1.1, "HISS": 1.14, "r²SCAN": 0.1}, "its_width_at_0_K_eV": {"DD-r²SCAN": 0.62, "HISS": 0.64}, "absorbed_light_that_frees_the_carrier_eV": {"HSE06": 2.67, "DD-r²SCAN": 3.25, "HISS": 3.43, "r²SCAN": 1.86}, "direct_multiphonon_cross_section_at_300_K_cm²": {"HSE06": 9.9e-18, "DD-r²SCAN": 2.4e-19, "HISS": 2.6e-19, "r²SCAN": 5.8e-17}, "its_range_among_the_hybrids_in_decades": 1.6, "in_HSE06": {"coupling_eV_per_u½Å": 0.035, "coupling_taken_at": "In_Hf–Ti_Hf(-2)", "Sommerfeld_factor_at_300_K": 0.009, "coefficient_at_300_K_cm³_per_s": 9.2e-11, "cross_section_cm²": {"150 K": 1.9e-18, "450 K": 2.4e-17}, "its_activation_energy_near_300_K_eV": 0.06}}, "hole_capture": {"reaction": "In_Hf–Ti_Hf(-2) + h⁺ → In_Hf–Ti_Hf(-1)", "centre": "attractive", "energy_released_eV": {"HSE06": 4.06, "DD-r²SCAN": 4.38, "HISS": 4.26, "r²SCAN": 3.62}, "barrier_on_the_curves_eV": {"HSE06": "over 2.5", "DD-r²SCAN": "over 2.5", "HISS": "over 2.5"}, "Marcus's_barrier_eV": {"HSE06": 2.23, "DD-r²SCAN": "over 2.5", "HISS": 2.11, "r²SCAN": 2.13}, "emitted_light_eV": {"HSE06": 3.05, "DD-r²SCAN": 3.33, "HISS": 3.14, "r²SCAN": 2.73}, "its_width_at_0_K_eV": {"HSE06": 0.57, "DD-r²SCAN": 0.58, "HISS": 0.59, "r²SCAN": 0.54}, "absorbed_light_that_frees_the_carrier_eV": {"HSE06": 5.11, "DD-r²SCAN": 5.48, "HISS": 5.44, "r²SCAN": 4.49}, "doubts_on_the_cross_section": "In HSE06 the capture releases over three times its relaxation energy, where one vibration gives far too little, and other routes usually take over. The coupling along the line is very weak, as it is where symmetry forbids it, so other vibrations, or a band just past the edge, may carry the capture. An attractive centre often captures much faster through its hydrogen-like states.", "direct_multiphonon_cross_section_at_300_K_cm²": {"HSE06": "under 1e-24", "DD-r²SCAN": "under 1e-24", "HISS": "under 1e-24", "r²SCAN": "under 1e-24"}, "in_HSE06": {"coupling_eV_per_u½Å": 0.0013, "coupling_taken_at": "In_Hf–Ti_Hf(-1)", "Sommerfeld_factor_at_300_K": 30.0}}, "agreement_between_methods": {"the_level_lies": {"in the gap's upper half": "HSE06, DD-r²SCAN, HISS and r²SCAN"}, "the_lower_barrier_on_the_curves_is": {"the electron's": "HSE06, DD-r²SCAN, HISS and r²SCAN"}, "the_electron's_capture_is": {"inverted": "HSE06, DD-r²SCAN, HISS and r²SCAN"}, "the_hole's_capture_is": {"inverted": "HSE06, DD-r²SCAN, HISS and r²SCAN"}, "range_of_λ_among_the_hybrids_as_percent_of_its_mean": 11}, "atoms_in_HSE06": {"orbital_that_takes_the_carrier": "By Löwdin's projections at x = 0.5 and one k-point, which can make like atoms differ, it has 84% on Ti1 (mostly d), and 1% on the half of the atoms that is furthest from the defect.", "bonds_and_near_distances_that_change_most_Å_from_-1_to_-2": ["O1–Ti1 1.802 → 1.935", "O2–Ti1 1.911 → 2.025", "O4–Hf2 2.309 → 2.203", "O4–Ti1 2.097 → 2.202", "Hf1–O1 2.166 → 2.065", "O1–In1 2.174 → 2.098"], "columns": "atom | place at x = 0, in Å from the defect's middle | move to x = 1, in Å | moments at x = 0 and 1, in μB | Bader charges likewise", "nearest_atoms": ["In1 | -1.38 1.25 0.24 | 0.03 -0.01 0.00 | 0.00 0.00 | 2.05 2.04", "Ti1 | 1.38 -1.25 -0.24 | 0.06 -0.01 -0.01 | 0.00 0.87 | 2.42 2.09", "O1 | 0.43 0.09 0.50 | 0.00 0.11 0.02 | 0.00 0.01 | -1.23 -1.32", "O2 | -0.17 -2.34 -0.49 | -0.05 -0.05 -0.02 | 0.00 0.01 | -1.30 -1.35", "O3 | 0.74 -0.65 -2.04 | -0.01 0.02 -0.06 | 0.00 0.01 | -1.31 -1.34", "O4 | 2.10 -2.66 1.14 | 0.02 -0.09 0.08 | 0.00 0.01 | -1.39 -1.41", "O5 | -0.23 2.84 -0.53 | -0.02 0.04 0.01 | 0.00 0.00 | -1.34 -1.34", "O6 | 2.98 -0.21 -1.14 | 0.07 0.05 -0.06 | 0.00 0.01 | -1.39 -1.41", "O7 | -2.09 -0.17 -1.21 | -0.01 0.00 -0.01 | 0.00 0.00 | -1.38 -1.39", "O8 | -0.62 1.96 2.15 | -0.01 0.02 0.04 | 0.00 0.00 | -1.35 -1.35", "O10 | -2.54 -0.28 1.45 | -0.01 -0.01 0.00 | 0.00 0.00 | -1.39 -1.39", "O11 | 2.56 -2.85 -1.43 | 0.01 0.00 0.00 | 0.00 0.01 | -1.39 -1.40", "O12 | -2.61 2.41 -1.48 | 0.00 0.00 0.00 | 0.00 0.00 | -1.40 -1.40", "Hf1 | 1.08 0.87 2.42 | -0.02 -0.01 -0.03 | 0.00 0.01 | 2.77 2.76", "Hf2 | 1.04 -4.28 2.40 | 0.01 0.00 0.00 | 0.00 0.00 | 2.76 2.76"]}, "curves_in_HSE06": {"columns": "x | Q in u½Å | the cell's energy in eV above its own minimum, of In_Hf–Ti_Hf(-1) | of In_Hf–Ti_Hf(-2). Brackets mark a point that the curve leaves out, as one charge's electrons are changing their state there or before it, and a dash one that wasn't obtained.", "points": ["-1.66 | -2.51 | 2.624 | –", "-1.25 | -1.89 | 1.420 | –", "-0.84 | -1.28 | 0.617 | (2.533)", "-0.43 | -0.65 | 0.151 | 1.584", "0.00 | 0.00 | 0.000 | 0.764", "0.25 | 0.38 | 0.048 | 0.425", "0.50 | 0.76 | 0.189 | 0.187", "0.75 | 1.13 | 0.417 | 0.046", "1.00 | 1.51 | 0.728 | 0.000", "1.43 | 2.17 | 1.451 | 0.135", "1.92 | 2.90 | 2.515 | 0.593", "2.42 | 3.65 | 3.889 | 1.395", "2.95 | 4.45 | 5.638 | 2.597"]}, "host_crystal": {"primitive_cell_Å": ["5.1136 0.0000 -0.0068", "0.0000 5.1816 0.0000", "-0.8647 0.0000 5.2237"], "supercell_matrix": [[-1, 2, -1], [1, 2, 1], [2, -1, -1]], "nearest_image_Å": 12.4, "means_over_directions_in_r²SCAN": {"optical_permittivity": 4.55, "static_permittivity": 17.6, "mean_longitudinal_optical_phonon_meV": 83}, "masses_of_one_band_and_valley_in_HSE06": {"electron": {"density_of_states": 1.6, "harmonic_mean": 1.3}, "hole": {"density_of_states": 3.1, "harmonic_mean": 2.7}}}, "notes_on_the_results": {"notes_with_values_in_HSE06_unless_they_name_another_method": ["In the search for starts this pair at -2 lay above its separated parts at every Fermi level, so there it isn't bound, and would last only while they can't move."]}, "run_times": ["HSE06 relaxation and search for lower electronic states in our DFT code, 3 runs (144 atoms): 33 to 46 s each on one H100.", "HSE06 in our DFT code: both charges' relaxations, the points of both curves, and the searches for lower electronic states (144 atoms): 355 s on one H100.", "HSE06 relaxation of the perfect supercell, and band edges in the primitive cell, in our DFT code (144 atoms): 19 s on one H200.", "HSE06 electron–phonon couplings with the band edges in our DFT code (144 atoms): 205 s on one H100.", "DD-r²SCAN in our DFT code: both charges' relaxations, the points of both curves, and the searches for lower electronic states (144 atoms): 383 s on one H100.", "DD-r²SCAN relaxation of the perfect supercell, and band edges in the primitive cell, in our DFT code (144 atoms): 17 s on one H200.", "HISS in our DFT code: both charges' relaxations, the points of both curves, and the searches for lower electronic states (144 atoms): 341 s on one H100.", "HISS relaxation of the perfect supercell, and band edges in the primitive cell, in our DFT code (144 atoms): 49 s on one H200.", "r²SCAN in our DFT code: both charges' relaxations, the points of both curves, and the searches for lower electronic states (144 atoms): 1,343 s on 32 vCPUs (AMD EPYC 9755).", "r²SCAN relaxation of the perfect supercell, and band edges in the primitive cell, in our DFT code (144 atoms): 20 s on 32 vCPUs (AMD EPYC)."]}